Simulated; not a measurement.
{"formula": "CdSnSbP", "space_group": "Cc", "property": "surface energy and band edges", "of": {"face": "(0 0 1)", "terminations": ["half a plane of SbP, with CdSn at 1.52 Å beneath it as cut", "half a plane of SbP, with CdSn at 1.52 Å beneath it as cut"]}, "method": {"name": "r²SCAN+rVV10 on a slab, with HSE06 for the band edges that are marked so", "program": "dft", "known_error": "In our tests on ten faces, ionisation energies were on average 0.4 eV off in HSE06 and 0.8 in r²SCAN, and up to 1.1 and 1.7 too low (MgO), and seven faces' affinities 0.3 and 0.4 eV off on average, and up to 0.9 and 1.2; the surface energy is untested."}, "notes": ["The cut leaves half of one plane on each side, and a face that ends in a whole plane can have very different values.", "The cut breaks 2.6 Cd–P (2.56 to 2.57 Å), 2.6 Cd–Sb (2.81 to 2.83 Å), 2.6 Sn–P (2.54 to 2.55 Å) and 2.6 Sn–Sb (2.80 to 2.81 Å) bonds per nm², for the two new faces together.", "The slab's two sides end in the same planes, but their atoms may lie differently, so its energy and stress are their means, and any pair of numbers has one for each.", "The slab is bare and stoichiometric. A learned potential (PET-OMat) chose its cut and starting positions, from which r²SCAN+rVV10 relaxed it, with its middle held. A reconstruction may have been missed.", "The values leave out spin–orbit coupling."], "caution": "Some of these results are doubtful; see the notes after them.", "values": {"mean_surface_energy_J_per_m2": 0.69, "ionisation_energy_eV": [4.89, 4.92], "electron_affinity_eV": [4.6, 4.63], "ionisation_energy_hse06_eV": [5.03, 5.07], "electron_affinity_hse06_eV": [4.44, 4.48], "mean_tensile_surface_stress_averaged_over_directions_N_per_m": 1.0, "outer_atoms_move_out_from_slab_middle_A": [{"P": -0.04, "Sb": 0.17}, {"P": 0.0, "Sb": 0.2}]}, "structure": {"cell": {"a": 8.801, "b": 8.81, "c": 7.432, "beta": 125.24}, "sites": [["Cd", "4a", 0, 0.1485, 0], ["Sn", "4a", 0.0355, 0.3877, 0.5012], ["Sb", "4a", 0.1457, 0.121, 0.7504], ["P", "4a", 0.1446, 0.3806, 0.251]], "relaxed_in": "r²SCAN+rVV10", "starting_structure": "a calculated one from the Open Quantum Materials Database", "slab": {"atoms": 64, "thickness_A": 24.3, "surface_cell": {"a": 6.23, "b": 12.45, "gamma": 89.9}}}, "ground_state": {"method": "r²SCAN+rVV10", "program": "dft", "energy_above_hull_meV_per_atom": 20, "magnetic_order": "none"}, "notes_on_the_results": {"notes": ["Relaxing forms new Sb–P bonds of 2.57 Å.", "It moves Sn atoms by up to 1.3 Å, so the values are of a face that has rearranged, and may no longer end as it was cut.", "Another cut of this face, which the learned potential puts about as low or lower, wasn't calculated to the end or failed a check.", "The remaining notes are on the crystal's structure and ground state.", "In r²SCAN+rVV10, a gap as narrow as this crystal's is often half the real one, or less."]}, "run_times": {"this_property": ["The learned potential PET-OMat, first guess at the structure, which DFT may not use (8 atoms): 8 s on 4 vCPUs (Intel Xeon).", "The learned potential PET-OMat, screening and relaxations of candidate slabs, 4 runs (at most 128 atoms): from 51 s (1 face) to 3.0 min (13 faces) on 16 vCPUs, summing to 6.4 min.", "r²SCAN+rVV10 single point, 36 runs: from 20 s (16 atoms, 90 k-points) to 6.6 min (64 atoms, 36 k-points, cell with vacuum) on 16 vCPUs (AMD EPYC), summing to 68 min.", "r²SCAN+rVV10 single point, 4 runs (8 atoms): from 24 s (150 k-points) to 34 s (140 k-points) on 4 vCPUs (AMD EPYC), summing to 2.0 min.", "r²SCAN+rVV10 relaxation in a fixed cell, 10 runs (cell with vacuum): from 58 s (24 atoms, 12 k-points, 6 steps) to 6.3 min (64 atoms, 18 k-points, 6 steps) on 16 vCPUs (AMD EPYC), summing to 23 min.", "HSE06 single point with band energies, 2 runs (8 atoms, 75 k-points): 61 s (bands at 4 k-points) and 77 s (bands at 5 k-points) on 16 vCPUs (Intel Xeon).", "r²SCAN+rVV10 single point with band energies (8 atoms, 75 k-points, bands at 1 k-point): 13 s on 4 vCPUs (AMD EPYC).", "r²SCAN+rVV10 single point with band energies, 3 runs (64 atoms, bands at 17 k-points, cell with vacuum): from 3.7 min (12 k-points) to 5.7 min (36 k-points) on 16 vCPUs (AMD EPYC), summing to 14 min.", "HSE06 single point (24 atoms, 12 k-points, cell with vacuum): 19 min on 16 vCPUs (AMD EPYC).", "HSE06 single point, 3 runs (48 atoms, cell with vacuum): from 35 min (6 k-points) to 74 min (8 k-points) on 32 vCPUs (AMD EPYC), summing to 2.6 h.", "Together these used 118 vCPU-hours.", "These runs were for 7 cuts of its faces together."]}}